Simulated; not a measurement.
{"formula": "Ca3Pd4Sb4", "space_group": "Immm", "property": "Mössbauer parameters", "of": {"nucleus": "121Sb"}, "method": {"name": "r²SCAN", "program": "dft", "known_error": "In our tests its isomer shifts missed 16 measured ones by 0.5 mm/s on average, and its quadrupole couplings missed 83 measured ones of various elements, three of them Sb's, by 10% in the median."}, "notes": ["The parameters are for atoms at rest. Velocities are for the γ ray of 37.13 keV. The coupling is eQVzz, for the ground level's tabulated quadrupole moment Q of −543 mb (Stone, IAEA, INDC(NDS)-0833, 2021). A site's number counts its element's sites in the structure's order.", "The isomer shift is against InSb, from the density at the nucleus by a straight line that is fitted to the measured shifts of 16 sites. In our tests that line put InSb itself at +0.47 mm/s, and not at zero. How well it ranks similar crystals hasn't been tested.", "Spin–orbit coupling is left out, which can move the gradients at and beside Sb. In our tests it moved some heavy elements' by next to nothing, and Bi's in Bi₂Se₃ by over half."], "values": {"sites": {"Sb1": {"isomer_shift_mm_per_s": 0.8, "quadrupole_coupling_mm_per_s": -13.09, "Vzz_1e21_V_per_m2": 29.9, "asymmetry": 0.65, "Vzz_axis": "along b (towards a neighbouring Sb)"}, "Sb2": {"isomer_shift_mm_per_s": 1.63, "quadrupole_coupling_mm_per_s": -1.69, "Vzz_1e21_V_per_m2": 3.85, "asymmetry": 0.23, "Vzz_axis": "along b"}}, "mean_isomer_shift_mm_per_s": 1.22}, "structure": {"cell": {"a": 4.508, "b": 7.35, "c": 14.711}, "sites": [["Ca", "2a", 0, 0, 0], ["Ca", "4j", 0.5, 0, 0.3731], ["Pd", "8l", 0, 0.3019, 0.322], ["Sb", "4h", 0, 0.1991, 0.5], ["Sb", "4i", 0, 0, 0.2184]], "relaxed_in": "r²SCAN", "starting_structure": "a guess, made by putting other elements into another crystal's structure, and relaxing or resizing it with learned potentials"}, "ground_state": {"method": "r²SCAN", "program": "dft", "energy_above_hull_meV_per_atom": 2, "magnetic_order": "none"}, "notes_on_the_results": {"notes": ["By Löwdin's projections, Sb1's valence shell holds 1.57 s and 3.80 p electrons, of which the p orbital along the axis of Vzz holds 1.04 electrons, and the two across it 1.38 each on average; Sb2's valence shell holds 1.54 s and 3.65 p electrons, of which the p orbital along the axis of Vzz holds 1.19 electrons, and the two across it 1.23 each on average. These counts move charge from anions to cations, so they compare only between sites with like neighbours, and to about 0.03 electron. In our tests such counts followed large changes of a gradient, but not always those of about 10%. In a few test crystals an s electron was worth about −19 mm/s of shift, and a p electron +1."]}, "run_times": {"this_property": ["r²SCAN single point with electric field gradients, 2 runs (11 atoms): 5 s (432 k-points) and 20 s (960 k-points) on 16 vCPUs (AMD EPYC).", "r²SCAN single point (11 atoms, 432 k-points): 14 s on 16 vCPUs (AMD EPYC).", "Together these used 10 vCPU-minutes."]}}